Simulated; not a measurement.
{"formula": "Hf2O(AsO4)2", "space_group": "C2/m", "property": "band gap", "method": {"name": "HSE06, without phonons or spin–orbit coupling, but for the values that name the coupling", "program": "dft"}, "notes": ["HSE06's band edges were sought on its k-mesh, at points where the ground state's bands lie at or near their edges, and where its own levels pointed to a narrower gap. So a place that symmetry doesn't fix is usually taken from those bands, and is only rough.", "The change that spin–orbit coupling makes to the gap is from HSE06 made self-consistent with it.", "Coordinates of k are in the reciprocal axes of the conventional cell."], "structure": {"cell": {"a": 13.953, "b": 6.828, "c": 10.357, "beta": 132.37}, "sites": [["Hf", "4i", 0.0448, 0, 0.3603], ["Hf", "4i", 0.1496, 0, 0.0937], ["As", "4i", 0.2513, 0, 0.8386], ["As", "4i", 0.3736, 0, 0.5437], ["O", "4i", 0.0421, 0, 0.1569], ["O", "4i", 0.1113, 0, 0.6242], ["O", "4i", 0.168, 0, 0.9058], ["O", "4i", 0.2446, 0, 0.5271], ["O", "4i", 0.3222, 0, 0.3429], ["O", "8j", 0.0363, 0.2998, 0.3498], ["O", "8j", 0.1588, 0.3012, 0.0952]], "relaxed_in": "r²SCAN", "starting_structure": "a guess, made by putting other elements into another crystal's structure, and relaxing or resizing it with learned potentials"}, "values": {"band_gap_eV": 6.3, "gap_type": "indirect", "valence_top_at": "near k = (0.67, 0, −0.5)", "conduction_bottom_at": "Γ", "least_direct_gap_eV": 6.37, "least_direct_gap_at": "Γ", "band_gap_with_spin_orbit_eV": 6.3, "least_direct_gap_with_spin_orbit_eV": 6.36}, "ground_state": {"method": "r²SCAN", "program": "dft", "energy_above_hull_meV_per_atom": 0, "band_gap_eV": 5.06, "band_gap_with_spin_orbit_eV": 5.06, "magnetic_order": "none"}, "notes_on_the_results": {"on_the_method": {"known_error": "In our tests on 19 crystals other than halides to which it gave over 6 eV, HSE06 missed the measured gap, mostly an edge of absorption, by 0.65 eV on average, and was usually too narrow."}}, "run_times": {"this_property": ["HSE06 single point with band energies, 2 runs (26 atoms): 43 s (16 k-points, bands at 1 k-point) and 65 s (18 k-points, bands at 4 k-points) on 16 vCPUs (AMD EPYC).", "HSE06+SOC single point with band energies (26 atoms, 16 k-points, bands at 1 k-point): 2.6 min on 32 vCPUs (AMD EPYC).", "Together these used 1.9 vCPU-hours."]}}